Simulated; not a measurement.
{"formula": "CaZnSnF6", "space_group": "P312", "property": "orbital make-up of the electronic states", "method": {"name": "r²SCAN, with Löwdin's projections of the states", "program": "our DFT code", "known_error": "In our tests on 61 crystals, our DFT code and VASP agreed within 0.05 eV on a centre and 1 point on a share nine times in ten, but another choice of orbitals often changes a share by 10 to 60% of itself, and typically moves a centre by 0.1 eV, or by 0.3 for an early metal's d and 0.7 for a metal's p."}, "notes": ["Our DFT code projects the states on free atoms' orbitals, made orthogonal by Löwdin's method, and our own script averages over energy, so counts and shares are approximate.", "A shell's centre is the mean energy of the middle 80% of its filled states, over all its element's atoms, and its marks are the means around their 10% and 90% points. Its count includes its share of the bonds, so a formally empty shell has one too.", "What a shell has below the lowest energy that is counted, as in the 2s bands of N, O and F, is left out, so its count can be short.", "In our tests against measurement (in arXiv:1505.05245 and arXiv:2007.11150), r²SCAN put the d states of Zn and Cd 1.6 to 3.2 eV too high.", "Energies are from the valence-band top, and states are counted down to −12 eV, or −17 for Zn 3d and Sn 5s. A shell may have gaps between its marks, so its centre is a mean and needn't be a level. Weight in a distant band can pull a mark far out, and the centre too.", "The shares of the highest filled and the lowest empty state are means over any states that are degenerate with them. Those within 0.3 eV can differ, since a flatter band nearby can outweigh that state.", "The rest of the states lies in shells that aren't named, such as most elements' outer s, or in no orbital, as between the atoms. Most metals' empty p shells aren't projected on, so their neighbours' counts and shares take in part of that weight.", "The empty d shell of Ca is projected on for the shares, and not for the counts.", "The d shell of Ca is wide enough to take in part of the neighbours' states, so its weight in the filled states can be too high.", "These states are calculated without spin–orbit coupling, which would split Sn 5p.", "The remaining notes are on the crystal's structure and ground state.", "The gap of a halide in r²SCAN is typically 25 to 35% too narrow, by our tests."], "structure": {"cell": {"a": 5.631, "c": 5.004}, "sites": [["Ca", "1a", 0, 0, 0], ["Zn", "1c", "1/3", "2/3", 0], ["Sn", "1f", "2/3", "1/3", 0.5], ["F", "6l", 0.0322, 0.3606, 0.2238]], "relaxed_in": "r²SCAN", "starting_structure": "a calculated one from the Alexandria database"}, "values": {"filled_shells": {"Zn 3d": {"electrons_per_atom": 10.0, "centre_eV": -4.47, "lower_mark_eV": -5.8, "upper_mark_eV": -2.4}, "Sn 5s": {"electrons_per_atom": 1.9, "centre_eV": -3.24, "lower_mark_eV": -6.9, "upper_mark_eV": -0.3}, "Sn 5p": {"electrons_per_atom": 0.6, "centre_eV": -4.62, "lower_mark_eV": -5.9, "upper_mark_eV": -3.1}, "F 2p": {"electrons_per_atom": 5.7, "centre_eV": -3.95, "lower_mark_eV": -5.7, "upper_mark_eV": -2.7}}, "shares_within_0.3_eV_of_the_valence_band_top_percent": {"F 2p": 46, "Sn 5s": 45, "Zn 3d": 4, "Ca 3d": 2, "the rest": 3}, "shares_within_0.3_eV_of_the_conduction_band_bottom_percent": {"Sn 5p": 58, "F 2p": 9, "Sn 5s": 1, "the rest": 32}, "shares_of_the_highest_filled_state_percent": {"F 2p": 48, "Sn 5s": 43, "Zn 3d": 5, "Ca 3d": 2, "the rest": 2}, "shares_of_the_lowest_empty_state_percent": {"Sn 5p": 58, "F 2p": 8, "the rest": 34}}, "ground_state": {"method": "r²SCAN", "program": "our DFT code", "energy_above_hull_meV_per_atom": 111, "magnetic_order": "none"}, "run_times": {"this_property": ["Our DFT code, r²SCAN single point with density of states, 2 runs (9 atoms, 5×5×5 k-mesh, 1,584-point k-mesh for the density of states): 12 to 16 s each on 16 vCPUs (AMD EPYC).", "Of these, the runs added for the analysis of the shells (methods run: r²SCAN) used 4.3 vCPU-minutes.", "Of these, the runs added for the analysis of the band edges (methods run: r²SCAN) used 3.2 vCPU-minutes.", "A calculation may also rest on runs that weren't added for it."]}}